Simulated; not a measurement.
{"title": "Ag dissolved in Ti", "series": ["Ag in elemental metals, between the sites", "Ag in elemental metals, on the host's site", "Guests in Ti, between the sites", "Guests in Ti, on the host's site"], "method": "Plane-wave PAW DFT in our DFT code, in a neutral periodic cell of the ideal crystal, of fixed size, at 0 K, with no zero-point energy or spin–orbit coupling. The learned potential PET-OMat-S 1.0 proposed starting structures, and gives none of the values. r²SCAN relaxed them with quicker settings: a 2×2×2 k-mesh, a smearing of 0.2 eV, coarser grids, larger cores for a host's late metals, and plane waves that fade out around 390 eV. r²SCAN's energies are single points at those structures, on a 6×6×5 mesh (interpolated from a coarser one) with that cutoff at 450 eV and a search for lower electronic and magnetic states, and are extrapolated from a smearing of 0.1 eV to none. PBEsol, RPBE and optB86b-vdW gave single points on the coarse mesh, with spin only where r²SCAN has moments and with those structures stretched to each one's own lattice, and take r²SCAN's correction for the mesh.", "definitions": "A solution energy is that of putting one guest atom in the crystal, and is positive where that costs energy. The guest comes from face-centred cubic Ag. A removed host atom joins the host. A relaxation volume is by how much the defect would swell the crystal at a fixed shape (which the bulk modulus also assumes), from the cell's pressure. The strain energy is roughly what that swelling would take off the solution energy, and hasn't been taken off. A route's highest saddle includes the making of any vacancy, and so is its activation energy in equilibrium, along its easiest direction. Routes and sites that aren't listed aren't compared, and may be lower.", "known_errors": "These solution energies haven't been checked against measurements. Fast diffusers' activation energies in Ti and Zr were on average 24% off the measured ones. That misses our mark for the values. In metals, solutes' activation energies by vacancies were on average 6% off the measured ones, and their differences 74%. That misses our mark for the differences. In tests, a final mesh 1.6 times as dense moved 9 solution energies by 0.03 eV on average (0.9% of their size, and 0.06 eV at most). Cells of twice the size moved 15 solution energies by 0.05 eV on average (1.4% of their size, and 0.19 eV at most). VASP in our DFT code's place moved 9 solution energies by 0.01 eV on average (0.3% of their size, and 0.03 eV at most).", "host": {"name": "Ti", "structure": "hexagonal close-packed", "space_group": "P6_3/mmc (194)", "r²SCAN lattice constants, Å": [2.936, 2.936, 4.639], "r²SCAN bulk modulus, GPa": 117, "supercell": "96 sites, at least 11.74 Å from their images"}, "sites": {"on the Ti site": {"solution energy, eV": {"r²SCAN": 0.33, "PBEsol": 0.18, "RPBE": 0.29, "optB86b-vdW": 0.22}, "agreement": "r²SCAN, PBEsol, RPBE and optB86b-vdW put it from 0.18 to 0.33 eV, a spread of 45% of r²SCAN's value.", "in r²SCAN": {"guest's nearest atoms' distances, Å": {"Ti": [2.88, 2.88, 2.88, 2.88, 2.89, 2.89, 2.94, 2.94, 2.94, 2.95, 2.95, 2.95]}, "guest's moment, μB": 0.0, "relaxation volume, Å³": -0.7, "those distances in the perfect crystal, Å": {"Ti": [2.87, 2.87, 2.87, 2.87, 2.87, 2.87, 2.94, 2.94, 2.94, 2.94, 2.94, 2.94]}, "guest's distance from the site, Å": 0.0, "largest move of a host atom, Å": 0.07, "strain energy of the fixed cell, eV": 0.0, "atoms around the guest (x y z from it, Å)": "Ti -1.47 -0.85 2.33; Ti 0.00 1.70 2.33; Ti -1.48 -0.85 -2.33; Ti 0.00 1.70 -2.33; Ti 1.47 -0.85 -2.33; Ti 1.48 -0.85 2.33; Ti 1.43 -2.57 0.00; Ti 2.94 0.05 0.00; Ti 1.51 2.53 0.00; Ti -1.43 -2.57 0.00; Ti -2.95 0.05 0.00; Ti -1.52 2.53 0.00"}}, "added, as an interstitial": {"solution energy, eV": {"r²SCAN": 2.77, "PBEsol": 2.49, "RPBE": 2.87, "optB86b-vdW": 2.57}, "agreement": "r²SCAN, PBEsol, RPBE and optB86b-vdW put it from 2.49 to 2.87 eV, a spread of 14% of r²SCAN's value.", "in r²SCAN": {"form": "The guest is on a site of Ti, 0.06 Å from its centre. An atom of Ti (2.8 Å from the guest) lies off the sites, 2.17 Å from an atom of Ti.", "guest's nearest atoms' distances, Å": {"Ti": [2.83, 2.85, 2.9, 2.9, 2.91, 2.92, 2.92, 2.98, 2.98, 2.99, 2.99, 3.02, 3.02]}, "guest's moment, μB": 0.0, "relaxation volume, Å³": 16.2, "atoms around the guest (x y z from it, Å)": "Ti 1.47 0.85 -2.27; Ti -1.42 -0.82 -2.33; Ti 0.04 -1.67 2.37; Ti -1.43 0.86 2.37; Ti 1.50 0.87 2.33; Ti -1.49 -2.51 0.08; Ti -2.92 -0.03 0.08; Ti 2.98 -0.03 0.03; Ti 1.47 2.60 0.02; Ti 1.59 -2.52 0.11; Ti -1.39 2.65 0.11; Ti -1.41 1.37 -2.28; Ti 0.48 -1.91 -2.30", "strain energy of the fixed cell, eV": 0.06}}}, "compared": {"lowest of these sites": {"r²SCAN": "Ti site", "PBEsol": "Ti site", "RPBE": "Ti site", "optB86b-vdW": "Ti site"}, "each route's highest saddle over the guest on its lowest site, eV": {"as an interstitial": {"r²SCAN": 3.07, "PBEsol": 3.03, "RPBE": 3.14, "optB86b-vdW": 3.03}, "by vacancies": {"r²SCAN": 2.95, "PBEsol": 2.81, "RPBE": 2.6, "optB86b-vdW": 2.73}}, "lowest of these routes": {"r²SCAN": "by vacancies", "PBEsol": "by vacancies", "RPBE": "by vacancies", "optB86b-vdW": "by vacancies"}}, "run_times": ["r²SCAN relaxation of the perfect supercell, in our DFT code (96 atoms): 96 s on 16 vCPUs (AMD EPYC).", "r²SCAN single points at the full cutoff, on the fine mesh with a search for lower electronic states, and on the coarse mesh, in our DFT code, 12 runs (96 to 97 atoms): 703 to 6,390 s each on 16 vCPUs (AMD EPYC, Intel Xeon).", "single points in PBEsol, RPBE, optB86b-vdW, in our DFT code, 3 runs (96 to 97 atoms): 159 to 6,963 s each on 8 vCPUs (AMD EPYC, Intel Xeon).", "relaxations of a reference crystal or molecule in each functional, in our DFT code, 4 runs (1 to 2 atoms): 7 to 16 s each on 8 vCPUs (AMD EPYC, Intel Xeon).", "a search for single sites' forms with the learned potential PET-OMat-S 1.0, which only proposes structures (96 atoms): 64 s on 4 vCPUs (AMD EPYC).", "r²SCAN relaxations of one site, in our DFT code (96 atoms): 142 s on 8 vCPUs (AMD EPYC).", "a search for forms and paths with the learned potential PET-OMat-S 1.0, which only proposes structures, 2 runs (97 atoms): 826 to 1,237 s each on 8 vCPUs (AMD EPYC).", "a stretch of the search for the lowest path, which is many r²SCAN relaxations and elastic bands, in our DFT code, 7 runs (97 atoms): 2 to 3,871 s each on 16 vCPUs (AMD EPYC, Intel Xeon)."]}